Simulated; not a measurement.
{"formula": "LiHCl2", "space_group": "Cm", "property": "orbital make-up of the electronic states", "method": {"name": "r²SCAN+rVV10, with Löwdin's projections of the states", "program": "our DFT code", "known_error": "In our tests on 61 crystals, our DFT code and VASP agreed within 0.05 eV on a centre and 1 point on a share nine times in ten, but another choice of orbitals often changes a share by 10 to 60% of itself, and typically moves a centre by 0.1 eV, or by 0.3 for an early metal's d and 0.7 for a metal's p."}, "notes": ["Our DFT code projects the states on free atoms' orbitals, made orthogonal by Löwdin's method, and our own script averages over energy, so counts and shares are approximate.", "A shell's centre is the mean energy of the middle 80% of its filled states, over all its element's atoms, and its marks are the means around their 10% and 90% points. Its count includes its share of the bonds, so a formally empty shell has one too.", "Energies are from the valence-band top, and states are counted down to −12 eV, or −17 for Cl 3p. A shell may have gaps between its marks, so its centre is a mean and needn't be a level. Weight in a distant band can pull a mark far out, and the centre too.", "The shares of the highest filled and the lowest empty state are means over any states that are degenerate with them. Those within 0.3 eV can differ, since a flatter band nearby can outweigh that state.", "The remaining notes are on the crystal's structure and ground state.", "The gap of a halide in r²SCAN+rVV10 is typically 25 to 35% too narrow, by our tests."], "caution": "Some of these results are doubtful; see the notes after them.", "values": {"filled_shells": {"H 1s": {"electrons_per_atom": 0.4, "centre_eV": -4.76, "lower_mark_eV": -5.0, "upper_mark_eV": -4.0}, "Cl 3p": {"electrons_per_atom": 5.6, "centre_eV": -1.11, "lower_mark_eV": -3.8, "upper_mark_eV": -0.3}}, "shares_within_0.3_eV_of_the_valence_band_top_percent": {"Cl 3p": 99, "the rest": 1}, "shares_within_0.3_eV_of_the_conduction_band_bottom_percent": {"H 1s": 28, "Cl 3p": 14, "the rest": 58}, "shares_of_the_highest_filled_state_percent": {"Cl 3p": 99}, "shares_of_the_lowest_empty_state_percent": {"H 1s": 20, "Cl 3p": 6, "the rest": 73}}, "structure": {"cell": {"a": 6.631, "b": 3.895, "c": 6.775, "beta": 119.38}, "sites": [["Li", "2a", 0, 0, 0], ["H", "2a", 0.255, 0, 0.5591], ["Cl", "2a", 0.2802, 0, 0.8828], ["Cl", "2a", 0.3102, 0, 0.3965]], "relaxed_in": "r²SCAN+rVV10", "starting_structure": "a calculated one from the Alexandria database"}, "ground_state": {"method": "r²SCAN+rVV10", "program": "our DFT code", "energy_above_hull_meV_per_atom": 38, "magnetic_order": "none"}, "notes_on_the_results": {"notes": ["The rest of the states lies in shells that aren't named, such as most elements' outer s, or in no orbital, as between the atoms. At the conduction-band bottom it is so large that the named shells are a poor description. Most metals' empty p shells aren't projected on, so their neighbours' counts and shares take in part of that weight."]}, "run_times": {"this_property": ["Our DFT code, r²SCAN+rVV10 single point with density of states (4 atoms, 8×8×8 k-mesh, 17×17×17 k-mesh for the density of states): 8 s on 16 vCPUs (AMD EPYC)."]}}